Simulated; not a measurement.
{"fragment": "SiH", "formula": "SiH", "face": "Cu(111)", "about": "Part of a network of reactions for the thermal atomic layer deposition of Cu on itself. The slab was cut from the crystal at rev-vdW-DF2's lattice (a = 3.608 Å), and is 6.2 Å thick, with its lowest 50% of atoms held. In rev-vdW-DF2's tests of this slab with Cl, CO and an adatom, a finer k-mesh than the energies' moved an energy of adsorption by up to 0.02 eV (1.4%), a wider cell (where the site was the same) by 0.03 eV (2.2%), and more held layers by 0.04 eV (3.0%), where the percentages are of those energies' mean size.", "method": "Plane-wave PAW DFT. rev-vdW-DF2 made the structures and vibrations, from starts that learned potentials proposed, and r²SCAN+rVV10, optB88-vdW and RPBE are single points on those structures. optB88-vdW is close kin to rev-vdW-DF2, so their agreement shows little, and RPBE has no dispersion, so it binds large fragments too weakly. A star marks what is adsorbed. Each fragment is alone in its cell on a clean face, where a film that grows is crowded and rough. Energies are electronic, with no zero-point energy unless they say so. The slab is Cu64, with its lowest 32 atoms held, in a cell of 0.90 nm² by 22.5 Å, with a dipole correction. Its k-mesh is 2×2 shifted for structures and 4×4 shifted for energies, which are extrapolated from a Gaussian smearing of 0.2 eV. Each energy had a search for lower electronic states. rev-vdW-DF2's also tested for a magnet, and the other methods have spin only where it found one. Free molecules and solids were relaxed in rev-vdW-DF2 too, in cells and meshes of their own, and each method has one cutoff for them and the slab. Atoms count as bonded within 1.22 times the sum of their covalent radii plus 0.1 Å, and hollows of different stacking aren't told apart. Wavenumbers are with the slab held still, so by the reduced mass the stretch of a bond to one of its atoms is too low, by up to about half where that atom is much the lighter.", "search": "The learned potential PET-MAD relaxed 32 starts, which were made by docking it at random sites. It then tried 16 changes to the lowest. Another learned potential relaxed 48 more starts. DFT relaxed 5 of the proposed structures.", "known_errors": ["Against 9 binding energies of H, O and small molecules on Ru, Rh and Ir, derived from measurements, the mean absolute error was 0.33 eV (29% of the mean size) in rev-vdW-DF2, 0.49 (43%) in r²SCAN+rVV10, 0.33 (29%) in optB88-vdW and 0.29 (25%) in RPBE. In rev-vdW-DF2, all of them were too strong. RPBE's error is mostly that of NH₃ and two alkanes, which it binds too weakly or not at all. In rev-vdW-DF2, 7 differences between them of over 0.2 eV (0.61 on average) were 25% off, and 100% had the right sign. So rev-vdW-DF2 missed our pass mark (0.2 eV and 25%, with differences under 50% off and 85% right in sign). Trends between faces are barely tested. No measured case had a halogen, a precursor or a large ligand, or was on Mo or a compound.", "A random 75 early fragments were searched again, about three times as hard and from another seed. In rev-vdW-DF2 that found a state over 0.1 eV lower (3% of a mean formation energy) in 6 of them, by at most 0.8 eV. The larger ones among them had had about 50 to 65 starts on PET-MAD, where later ones have 112."], "first_starts_that_became_something_else_on_PET-MAD": {"H* + Si*": 11}, "formation_energy_eV": {"reaction": "SiH4(g) → SiH* + 1.5 H2(g)", "rev-vdW-DF2": -0.07, "r²SCAN+rVV10": -0.2, "optB88-vdW": 0.03, "RPBE": 0.3, "range": "0.50 eV, 333% of their mean size (0.23 eV without RPBE)", "signs": "differ, but only by RPBE's"}, "in_rev-vdW-DF2": {"bonded": "Si to 3 Cu", "bonds_to_the_slab_Å": {"Si1–Cu(s)": [2.26, 2.26, 2.27]}, "own_bonds_Å": {"Si1–H2": 1.5}, "bader_charge_e": 0.27, "bader_charges_e": {"Si1": 0.88, "H2": -0.61}, "work_function_eV": {"clean": 5.02, "with_it": 4.88}, "d_band_centre_of_the_bonded_atoms_when_clean_eV": -2.44, "largest_move_of_a_slab_atom_Å": 0.09, "wavenumbers_cm-1": "168 178 332 367 376 2086", "poses_and_their_eV_above_it_on_the_structures_mesh": [["Si to 3 Cu", 0.0], ["Si to 3 Cu", 0.03]], "structure_Å": "Si1 0.00 0.00 1.65; H2 0.00 0.00 3.15; Cu(s) 1.33 0.80 0.01; Cu(s) -1.37 0.79 0.02; Cu(s) -0.03 -1.55 0.01"}, "run_times": ["a search for a fragment's poses with the learned potential PET-MAD (66 atoms): 83 s on 16 vCPUs (AMD EPYC).", "relaxations with a learned potential, and not DFT (66 atoms): 4 s on one shared H100.", "rev-vdW-DF2 relaxation of a slab, 6 runs (64 to 66 atoms): 27 to 101 s each on 16 vCPUs (AMD EPYC, Intel Xeon).", "rev-vdW-DF2 single point on a slab, with a search for lower electronic states, 3 runs (64 to 66 atoms): 61 to 339 s each on 16 vCPUs (AMD EPYC, Intel Xeon).", "r²SCAN+rVV10 single point on a slab, with a search for lower electronic states, 2 runs (64 to 66 atoms): 156 to 244 s each on 16 vCPUs (AMD EPYC).", "optB88-vdW single point on a slab, with a search for lower electronic states, 2 runs (64 to 66 atoms): 51 to 56 s each on 16 vCPUs (AMD EPYC).", "RPBE single point on a slab, with a search for lower electronic states, 2 runs (64 to 66 atoms): 41 to 42 s each on 16 vCPUs (AMD EPYC).", "rev-vdW-DF2 force constants of an adsorbate by finite differences in the DFT code (66 atoms): 207 s on 16 vCPUs (AMD EPYC)."]}